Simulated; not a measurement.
{"formula": "Hg2GeSiP4", "space_group": "I-4", "property": "orbital make-up of the electronic states", "method": {"name": "r²SCAN, with Löwdin's projections of the states", "program": "our DFT code", "known_error": "In our tests on 61 crystals, our DFT code and VASP agreed within 0.05 eV on a centre and 1 point on a share nine times in ten, but another choice of orbitals often changes a share by 10 to 60% of itself, and typically moves a centre by 0.1 eV, or by 0.3 for an early metal's d and 0.7 for a metal's p."}, "notes": ["Our DFT code projects the states on free atoms' orbitals, made orthogonal by Löwdin's method, and our own script averages over energy, so counts and shares are approximate.", "A shell's centre is the mean energy of the middle 80% of its filled states, over all its element's atoms, and its marks are the means around their 10% and 90% points. Its count includes its share of the bonds, so a formally empty shell has one too.", "Energies are from the valence-band top, and states are counted down to −17 eV. A shell may have gaps between its marks, so its centre is a mean and needn't be a level. Weight in a distant band can pull a mark far out, and the centre too.", "The shares of the highest filled and the lowest empty state are means over any states that are degenerate with them. Those within 0.3 eV can differ, since a flatter band nearby can outweigh that state.", "These states are calculated without spin–orbit coupling, which would split Hg 5d."], "caution": "Some of these results are doubtful; see the notes after them.", "structure": {"cell": {"a": 5.691, "c": 10.748}, "sites": [["Hg", "2a", 0, 0, 0], ["Hg", "2c", 0, 0.5, 0.25], ["Ge", "2b", 0, 0, 0.5], ["Si", "2d", 0, 0.5, 0.75], ["P", "8g", 0.2124, 0.2562, 0.628]], "relaxed_in": "r²SCAN", "starting_structure": "a calculated one from the Open Quantum Materials Database"}, "values": {"filled_shells": {"Hg 5d": {"electrons_per_atom": 9.9, "centre_eV": -7.18, "lower_mark_eV": -7.9, "upper_mark_eV": -5.7}, "Ge 4s": {"electrons_per_atom": 1.3, "centre_eV": -10.12, "lower_mark_eV": -13.2, "upper_mark_eV": -5.4}, "Ge 4p": {"electrons_per_atom": 2.4, "centre_eV": null, "lower_mark_eV": null, "upper_mark_eV": -2.1}, "Si 3p": {"electrons_per_atom": 2.4, "centre_eV": null, "lower_mark_eV": null, "upper_mark_eV": -2.3}, "P 3p": {"electrons_per_atom": 4.0, "centre_eV": -3.35, "lower_mark_eV": -7.6, "upper_mark_eV": -0.8}}, "shares_within_0.3_eV_of_the_valence_band_top_percent": {"P 3p": 83, "Hg 5d": 7, "Ge 4p": 2, "Si 3p": 1, "the rest": 7}, "shares_within_0.3_eV_of_the_conduction_band_bottom_percent": {"P 3p": 23, "Ge 4s": 17, "Si 3p": 11, "Ge 4p": 2, "Hg 5d": 1, "the rest": 45}, "shares_of_the_highest_filled_state_percent": {"P 3p": 85, "Hg 5d": 7, "Ge 4p": 2, "the rest": 6}, "shares_of_the_lowest_empty_state_percent": {"Ge 4s": 16, "P 3p": 5, "the rest": 78}}, "ground_state": {"method": "r²SCAN", "program": "our DFT code", "energy_above_hull_meV_per_atom": 4, "magnetic_order": "none"}, "notes_on_the_results": {"notes": ["Part of Ge 4p lies far down, among the s bands, which pull its lower mark down to −11.4 eV, and can pull its centre too, which comes out at −5.49 eV, so neither is given as a value.", "Part of Si 3p lies far down, among the s bands, which pull its lower mark down to −11.5 eV, and can pull its centre too, which comes out at −5.88 eV, so neither is given as a value.", "The rest of the states lies in shells that aren't named, such as most elements' outer s, or in no orbital, as between the atoms. At the conduction-band bottom it is so large that the named shells are a poor description. Most metals' empty p shells aren't projected on, so their neighbours' counts and shares take in part of that weight.", "The remaining notes are on the crystal's structure and ground state.", "Without spin–orbit coupling, a narrow gap in r²SCAN of a compound of Sb, Te, Hg or Tl can be too wide as well as too narrow."]}, "run_times": {"this_property": ["Our DFT code, r²SCAN single point with density of states (8 atoms, 6×6×6 k-mesh, 11×11×11 k-mesh for the density of states): 13 s on 16 vCPUs (AMD EPYC)."]}}